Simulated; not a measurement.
{"formula": "C19H14N2O3", "space_group": "P-1", "property": "relaxed structure and formation energy", "method": {"name": "r²SCAN+rVV10", "program": "dft", "known_error": "On molecular and organic crystals with hydrogen in our tests, none with a Hubbard U, it put 14 formation energies 0.1 eV per atom below their measured enthalpies, and made volumes 5% too small, on average. Its competing phases and elements may have used any of our builds. Put on one zero, their energies agreed within 0.13 meV per atom in nine of ten, but about one magnetic run in fifty ended in another state."}, "notes": ["The hull is built from a list of measured and predicted phases of these elements, in the same method. Most of those were relaxed by a learned potential and then loosely by DFT, which in a few left the potential's cell as it was.", "The formation energy leaves out zero-point energy, which matters with so much hydrogen, and in our tests those of compounds rich in N–H bonds lay 0.06 to 0.19 eV per atom below their measured enthalpies.", "The cohesive energy is relative to free atoms, and not to free molecules.", "An organic compound can lie far above the hull and still keep, since its bonds change only over high barriers.", "The groups are judged by their atoms' distances, and leave out bonds to metals.", "A label such as C1 counts that element's sites, in the structure's order.", "The formation energy is relative to graphite, H₂ molecules, O₂ molecules and N₂ molecules.", "Our list of phases has no other structure of this formula, so none was compared.", "In a crystal of molecules, the gap in r²SCAN+rVV10 was typically 35 to 45% narrower than by G₀W₀ in our tests."], "structure": {"cell": {"a": 5.555, "b": 11.186, "c": 11.637, "alpha": 100.14, "beta": 96.72, "gamma": 95.17}, "sites": [["C", "2i", -0.0106, 0.2006, 0.41], ["C", "2i", 0.0644, 0.8008, 0.7101], ["C", "2i", 0.0688, 0.3939, 0.851], ["C", "2i", 0.0757, 0.1406, 0.2107], ["C", "2i", 0.1854, 0.1427, 0.4483], ["C", "2i", 0.2148, 0.4632, 0.7782], ["C", "2i", 0.2698, 0.0817, 0.2511], ["C", "2i", 0.2615, 0.5231, 0.6036], ["C", "2i", 0.297, 0.7544, 0.0502], ["C", "2i", 0.294, 0.1289, 0.7969], ["C", "2i", 0.3196, 0.7395, 0.1681], ["C", "2i", 0.3266, 0.0829, 0.3709], ["C", "2i", 0.3196, 0.1155, 0.9133], ["C", "2i", 0.4174, 0.4155, 0.2356], ["C", "2i", 0.4413, 0.5232, 0.8309], ["C", "2i", 0.4346, 0.2129, 0.6301], ["C", "2i", 0.4754, 0.8254, 0.0109], ["C", "2i", 0.4909, 0.5855, 0.6486], ["C", "2i", 0.4704, 0.2007, 0.7543], ["H", "2i", 0.0343, 0.1416, 0.1176], ["H", "2i", 0.117, 0.7538, 0.5268], ["H", "2i", 0.1397, 0.7075, -0.009], ["H", "2i", 0.1823, 0.6579, 0.2951], ["H", "2i", 0.2157, 0.7546, 0.7409], ["H", "2i", 0.1353, 0.084, 0.737], ["H", "2i", 0.187, 0.523, 0.513], ["H", "2i", 0.1807, 0.0598, 0.9444], ["H", "2i", 0.2389, 0.3697, 0.1968], ["H", "2i", 0.3783, 0.0344, 0.1899], ["H", "2i", 0.4087, 0.3662, 0.4067], ["H", "2i", 0.4808, 0.0399, 0.4039], ["H", "2i", 0.4545, 0.8339, 0.919], ["H", "2i", 0.5075, 0.5209, 0.9213], ["O", "2i", 0.1441, 0.3942, 0.9541], ["O", "2i", 0.2334, 0.1412, 0.5685], ["O", "2i", 0.4355, 0.7222, 0.4166], ["N", "2i", 0.1245, 0.4622, 0.6659], ["N", "2i", 0.1451, 0.6681, 0.2095]], "relaxed_in": "r²SCAN+rVV10", "before_relaxation": {"source": "a measured one from the Crystallography Open Database", "space_group": "P-1", "cell": {"a": 5.657, "b": 11.7, "c": 11.793, "alpha": 98.91, "beta": 97.29, "gamma": 96.01}, "sites": [["C", "2i", 0.0137, 0.2, 0.4109], ["C", "2i", 0.0474, 0.8014, 0.7069], ["C", "2i", 0.0681, 0.3916, 0.849], ["C", "2i", 0.076, 0.1401, 0.215], ["C", "2i", 0.2004, 0.1433, 0.4468], ["C", "2i", 0.2137, 0.4607, 0.7789], ["C", "2i", 0.2623, 0.0833, 0.2533], ["C", "2i", 0.2623, 0.5202, 0.6077], ["C", "2i", 0.2974, 0.7532, 0.0559], ["C", "2i", 0.3088, 0.1321, 0.7927], ["C", "2i", 0.3161, 0.7393, 0.1718], ["C", "2i", 0.3269, 0.0846, 0.3701], ["C", "2i", 0.3304, 0.1201, 0.9071], ["C", "2i", 0.432, 0.4167, 0.2333], ["C", "2i", 0.4315, 0.521, 0.8308], ["C", "2i", 0.4492, 0.2124, 0.6272], ["C", "2i", 0.472, 0.8221, 0.0179], ["C", "2i", 0.4809, 0.5834, 0.6537], ["C", "2i", 0.4817, 0.2015, 0.7508], ["H", "2i", 0.0333, 0.139, 0.136], ["H", "2i", 0.071, 0.7612, 0.5358], ["H", "2i", 0.1651, 0.7154, 0.0037], ["H", "2i", 0.1686, 0.6619, 0.2834], ["H", "2i", 0.1731, 0.7624, 0.733], ["H", "2i", 0.1756, 0.093, 0.7418], ["H", "2i", 0.205, 0.5204, 0.5303], ["H", "2i", 0.2133, 0.0735, 0.9337], ["H", "2i", 0.2834, 0.3756, 0.2001], ["H", "2i", 0.3458, 0.0436, 0.2], ["H", "2i", 0.4322, 0.3745, 0.3915], ["H", "2i", 0.4538, 0.0464, 0.3963], ["H", "2i", 0.4566, 0.8299, 0.9401], ["H", "2i", 0.4863, 0.5199, 0.9083], ["O", "2i", 0.1388, 0.3912, 0.9505], ["O", "2i", 0.255, 0.1405, 0.5664], ["O", "2i", 0.4263, 0.725, 0.4195], ["N", "2i", 0.1266, 0.4582, 0.6676], ["N", "2i", 0.1409, 0.6685, 0.2115]]}}, "values": {"formation_energy_eV_per_atom": -0.141, "energy_above_hull_meV_per_atom": 209, "cohesive_energy_eV_per_atom": 5.33, "band_gap_eV": 2.98, "gap_is_direct": true, "least_direct_gap_eV": 2.98, "density_g_per_cm3": 1.51, "volume_Å3_per_atom": 9.24, "magnetic_order": "none", "covalent_groups_of_non_metals_per_formula_unit": {"C19H14N2O3": 1}, "dimensions_of_bonding": 0, "is_polar": false, "nearest_neighbours_Å": {"H–N": 1.02, "C–H": 1.08, "C–O": 1.22, "C–N": 1.33, "C–C": 1.38}, "neighbours": {"C1, C2, C4, C7, C9, C10, C12, C13, C14, C15, C17 and C18": "1 H at 1.08 Å and 2 C at 1.38 to 1.40 Å (C–C–C 118 to 121°)", "C3": "1 O at 1.22 Å, 1 N at 1.37 Å and 1 C at 1.50 Å", "C5": "2 C at 1.39 Å and 1 O at 1.40 Å", "C6 and C11": "1 N at 1.34 to 1.38 Å and 2 C at 1.39 to 1.50 Å", "C8": "1 H at 1.09 Å, 1 N at 1.33 Å and 1 C at 1.39 Å (N–C–C 124°)", "C16": "2 O at 1.22 and 1.36 Å and 1 C at 1.47 Å", "C19": "3 C (1 at 1.40, 1 at 1.42 and 1 at 1.47 Å)", "H1, H2, H3, H5, H6, H7, H8, H9, H10, H11, H12, H13 and H14": "1 C at 1.08 to 1.09 Å", "H4": "1 N at 1.02 Å, facing 1 O at 1.87 Å (N–H···O 134°)", "O1 and O3": "1 C at 1.22 Å", "O2": "2 C at 1.36 and 1.40 Å (117° apart)", "N1": "2 C at 1.33 and 1.34 Å (117° apart)", "N2": "1 H at 1.02 Å and 2 C at 1.37 and 1.38 Å (C–N–C 128°)"}, "lowest_mixture_of_other_formulas": [{"formula": "C", "share_of_atoms": 0.487}, {"formula": "NH3·H2O", "space_group": "Pbca", "share_of_atoms": 0.368, "formation_energy_eV_per_atom": -0.675}, {"formula": "H2O", "space_group": "R-3", "share_of_atoms": 0.079, "formation_energy_eV_per_atom": -1.067, "structure_is_from": "the Materials Project"}, {"formula": "CH4", "space_group": "I-43m", "share_of_atoms": 0.066, "formation_energy_eV_per_atom": -0.258, "structure_is_from": "the Materials Project"}], "energy_above_that_mixture_meV_per_atom": 209}, "measured": ["Measured at 292 K: a = 5.657 Å, b = 11.700 Å, c = 11.793 Å, α = 98.91°, β = 97.29° and γ = 96.01° (Acta Crystallographica E, 2006; COD 2209367). The relaxed volume is 7.4% smaller. In the measured cell, the relaxed fractional coordinates put every atom but H within 0.14 Å of its measured place, and every H within 0.31 Å. A measured place of H is often rough, above all where it was found with X-rays, which hardly see H and put it too near the atom that it is bonded to."], "notes_on_the_results": {"notes": ["DFT reaches this structure both by itself and after a learned potential has taken the relaxation's first steps. No distortion of lower symmetry was looked for, except any that an order of spins or orbitals brings, so the crystal may be unstable against one.", "Its volume ends 7% smaller than in the measured structure from which it began. The calculation leaves out thermal and zero-point expansion.", "The strongest bonds, judged by their lengths, form separate C₁₉H₁₄O₃N₂ groups, and the shortest contact between those is H–H at 1.98 Å. Between atoms other than H it is O–O at 3.08 Å.", "No moments survive from a start with parallel spins.", "The band gap is direct, at the zone-boundary point k = (−0.5, 0.5, 0.5). The conduction bands are as low at a point near k = (0.38, 0.5, −0.51), to within 0.01 eV. Here k is in the reciprocal axes of the conventional cell."]}, "run_times": {"relaxation_and_ground_state": ["The learned potential PET-MAD, first guess at the structure, which DFT may not use (76 atoms): 62 s on 4 vCPUs (Intel Xeon).", "r²SCAN+rVV10 single point, 2 runs (76 atoms, 16 k-points, spin-polarised): 27 s each on 16 vCPUs (Intel Xeon).", "r²SCAN+rVV10 relaxation, 4 runs (76 atoms): from 21 s (16 k-points, 2 steps) to 62 s (16 k-points, 14 steps) on 16 vCPUs (Intel Xeon), summing to 2.8 min.", "r²SCAN+rVV10 single point with band energies, 2 runs (76 atoms, 16 k-points): 29 s (bands at 32 k-points) and 58 s (bands at 80 k-points) on 16 vCPUs (Intel Xeon).", "Together these used 86 vCPU-minutes."]}}